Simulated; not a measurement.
{"formula": "FeCrF6", "space_group": "R-3", "property": "band gap and magnetic moments under pressure", "method": {"name": "r²SCAN+U (U = 2.5 eV on Fe and 1 eV on Cr), from cells of slightly less and more volume with the shape and atoms relaxed, at 0 K", "program": "dft", "known_error": "In our tests of r²SCAN on nine mostly stiff crystals without moments, the gap's dE/d ln V was on average 1.0 eV from the measured one and its dE/dP 7 meV per GPa, though a soft crystal's error per GPa can be many times that, and those tests say nothing of a magnet's slopes."}, "notes": ["The remaining notes are on the crystal's structure and ground state.", "In our tests on five chlorides and bromides, the gap in r²SCAN with a U was up to 1.5 eV too narrow. We have tested no fluoride, whose gap may be several eV too narrow.", "r²SCAN+U can choose the wrong magnetic order, or give one to a crystal that really has none."], "caution": "Some of these results are doubtful; see the notes after them.", "structure": {"cell": {"a": 5, "c": 13.369}, "sites": [["Fe", "3a", 0, 0, 0], ["Cr", "3b", 0, 0, 0.5], ["F", "18f", 0.0035, 0.3796, 0.2494]], "relaxed_in": "r²SCAN+U (U = 2.5 eV on Fe and 1 eV on Cr)", "starting_structure": "a calculated one from the Alexandria database"}, "values": {"gap_slope_with_pressure_meV_per_GPa": 8.2, "gap_slope_with_log_volume_eV": -0.25, "least_direct_gap_slope_with_log_volume_eV": -0.32, "log_moment_slope_with_log_volume": -0.01, "hydrostatic_bulk_modulus_GPa": 30.6}, "ground_state": {"method": "r²SCAN+U", "program": "dft", "energy_above_hull_meV_per_atom": 3, "band_gap_eV": 2.43, "magnetic_order": "ferrimagnetic"}, "notes_on_the_results": {"notes": ["With 2% less and more volume (steps of 0.02 in ln V), and the shape and atoms relaxed, in the same magnetic order, the pressure changes by +0.63 and −0.59 GPa, which is a bulk modulus of 30.6 GPa. Each 1% of volume changes a by 0.52% and c by −0.04%.", "The r²SCAN+U gap changes by +6 meV when squeezed and by −4 meV when stretched, so dE/d ln V is −0.25 eV and dE/dP is 8.2 meV per GPa.", "The least direct gap changes by +7 meV when squeezed and by −6 meV when stretched, so its dE/d ln V is −0.32 eV and its dE/dP is 10.5 meV per GPa.", "The integral of the spin density's size, which is 0.96 μB per atom, changes by +0.02% when squeezed and by −0.02% when stretched, so d ln m/d ln V is −0.01. The net moment doesn't change.", "A slope of under 1 eV in the volume is within the method's error, so even its sign is unsure."]}, "run_times": {"this_property": ["r²SCAN+U relaxation in a fixed cell, 5 runs (8 atoms, 432 k-points, spin-polarised): from 7 s (1 step) to 18 s (4 steps) on 16 vCPUs (AMD EPYC), summing to 66 s.", "r²SCAN+U single point with band energies, 3 runs (8 atoms, 432 k-points, bands at 44 k-points, spin-polarised): 9 to 13 s each on 16 vCPUs (AMD EPYC), summing to 31 s.", "Together these used 26 vCPU-minutes."]}}